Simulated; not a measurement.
{"formula": "NiCu", "space_group": "Pnma", "property": "orbital make-up of the electronic states", "method": {"name": "r²SCAN, with Löwdin's projections of the states", "program": "our DFT code", "known_error": "In our tests on 61 crystals, our DFT code and VASP agreed within 0.05 eV on a centre and 1 point on a share nine times in ten, but another choice of orbitals often changes a share by 10 to 60% of itself, and typically moves a centre by 0.1 eV, or by 0.3 for an early metal's d and 0.7 for a metal's p."}, "notes": ["Our DFT code projects the states on free atoms' orbitals, made orthogonal by Löwdin's method, and our own script averages over energy, so counts and shares are approximate.", "A shell's centre is the mean energy of the middle 80% of its filled states, over all its element's atoms, and its marks are the means around their 10% and 90% points. Its count includes its share of the bonds, so a formally empty shell has one too.", "Energies are from the Fermi level, and states are counted down to −12 eV. A shell may have gaps between its marks, so its centre is a mean and needn't be a level. Weight in a distant band can pull a mark far out, and the centre too.", "Densities of states are of both spins, and are converged to about 5%, except beside narrow peaks and in dips. Those at the Fermi level are averaged over about 0.1 eV, so beside a steep edge they take in its tail.", "The rest of the states lies in shells that aren't named, such as most elements' outer s, or in no orbital, as between the atoms. Most metals' empty p shells aren't projected on, so their neighbours' counts and shares take in part of that weight.", "The remaining notes are on the crystal's structure and ground state.", "r²SCAN can give a metal moments that are too large, or that the real one lacks, and can choose the wrong order."], "caution": "The crystal's structure or ground state is in some doubt; see the notes after the results.", "structure": {"cell": {"a": 4.276, "b": 4.096, "c": 5.002}, "sites": [["Ni", "4c", 0.0765, 0.25, 0.1252], ["Cu", "4c", 0.0804, 0.25, 0.6253]], "relaxed_in": "r²SCAN", "starting_structure": "a calculated one from the Alexandria database"}, "values": {"filled_shells": {"Ni 3d": {"electrons_per_atom": 8.9, "centre_eV": -1.8, "lower_mark_eV": -4.0, "upper_mark_eV": -0.5}, "Cu 3d": {"electrons_per_atom": 9.8, "centre_eV": -3.03, "lower_mark_eV": -4.5, "upper_mark_eV": -1.3}}, "states_at_the_fermi_level_per_eV_per_atom": 1.2, "mean_states_per_eV_per_atom_in_ranges_from_the_fermi_level": {"−1.5 to 0 eV": 1.87, "−0.3 to 0 eV": 0.96, "0 to 0.3 eV": 0.81, "0 to 1.5 eV": 0.44}, "shares_at_the_fermi_level_percent": {"Ni 3d": 81, "Cu 3d": 10, "the rest": 9}, "states_at_the_fermi_level_per_eV_per_atom_of_its_element": {"Ni 3d": 1.94, "Cu 3d": 0.24}}, "ground_state": {"method": "r²SCAN", "program": "our DFT code", "energy_above_hull_meV_per_atom": 79, "magnetic_order": "ferromagnetic", "kind_of_order_is_decided_in_this_method": false}, "notes_on_the_results": {"notes": ["Within 1.5 eV of the Fermi level the density of states, per eV and atom and averaged over about 0.1 eV, is highest (3.24) at −0.90 eV. Within 1.5 eV of the Fermi level it is lowest (0.28) at the upper end of that range.", "The remaining notes are on the crystal's structure and ground state.", "Another structure of this formula, one from the Materials Project in space group R-3m, lies 40 meV per atom below the crystal.", "The magnetic order is undecided, since the lowest states are too close to rank with confidence."]}, "run_times": {"this_property": ["Our DFT code, r²SCAN single point with density of states (8 atoms, 504 k-points, 3,120-point k-mesh for the density of states, spin-polarised): 50 s on 16 vCPUs (AMD EPYC)."]}}